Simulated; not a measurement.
{"formula": "SrRuIrO6", "space_group": "P312", "property": "band gap", "method": {"name": "HSE06, without phonons or spin–orbit coupling", "program": "The DFT code (and the DFT code for the ground state's spin–orbit coupling)", "known_error": "In our one test on a magnet of a 4d or 5d metal HSE06's gap was about 2 eV wider than the measured one, and in 44 magnetic insulators of 3d metals it missed by 0.7 eV on average."}, "notes": ["Whether the gap is direct is judged in the zone of the magnetic cell, which is twice as large as the crystal's primitive cell and folds its bands.", "HSE06 with spin–orbit coupling isn't set up here for magnets.", "Spin–orbit coupling, which is left out, may change this gap.", "The remaining notes are on the crystal's structure and ground state.", "The ground state's two gaps alone don't show whether spin–orbit coupling has inverted the bands.", "The magnetic orders were compared without spin–orbit coupling, which is strong on Ru and Ir, and can change which is lowest.", "r²SCAN can choose the wrong magnetic order, or give one to a crystal that really has none."], "caution": "Some of these results are doubtful; see the notes after them.", "values": {"band_gap_eV": 1.69, "gap_type": "indirect", "least_direct_gap_eV": 1.77, "band_gap_with_spin_orbit_eV": null}, "structure": {"cell": {"a": 5.259, "c": 5.211}, "sites": [["Sr", "1a", 0, 0, 0], ["Ru", "1d", "1/3", "2/3", 0.5], ["Ir", "1f", "2/3", "1/3", 0.5], ["O", "6l", 0.0018, 0.3832, 0.7017]], "relaxed_in": "r²SCAN", "starting_structure": "a calculated one from the Alexandria database"}, "ground_state": {"method": "r²SCAN", "program": "The DFT code, and the DFT code for spin–orbit coupling, in r²SCAN's locally collinear form", "energy_above_hull_meV_per_atom": 14, "band_gap_eV": 0.47, "band_gap_with_spin_orbit_eV": 0.14, "magnetic_order": "antiferromagnetic"}, "notes_on_the_results": {"notes": ["HSE06 can hold up moments and open a false gap in a compound of a 4d or 5d metal that is really a metal, as many ruthenates and molybdates are.", "The remaining notes are on the crystal's structure and ground state.", "The two runs' gaps are 0.14 eV with the coupling and 0.49 eV without it. The gap with the coupling is given as it stands, so its difference from the ground state's own gap includes the change of PAW data.", "With spin–orbit coupling, Ir's spin density can point many ways within each atom, and r²SCAN has no unique form for that. The run with it takes the locally collinear form, which follows the spin's direction at each point. The gap and Ir's spin can depend strongly on that choice, and on the code. The projected form, which is the DFT code's default and takes only the spin along one axis, tends to give narrower gaps, and the multicollinear form wider ones. None is known to be the most accurate."]}, "run_times": {"this_property": ["HSE06 single point with band energies (18 atoms, 32 k-points, bands at 1 k-point, spin-polarised): 56 s on 16 vCPUs (AMD EPYC)."]}}